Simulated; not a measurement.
{"formula": "Li2GdHoF8", "space_group": "I-4", "property": "refractive index and optical absorption", "method": {"name": "r²SCAN by independent particles, moved to HSE06's gap, without excitons, local fields, phonons or spin–orbit coupling", "program": "our DFT code", "known_error": "We have no test on magnets or with 4f electrons held in the core, and in our tests on 54 other crystals with direct gaps over 1.2 eV, it missed the refractive index measured below the gap by 3% on average."}, "notes": ["In a magnet one shift for all transitions is crude, and those within an ion's own shell, which colour many such crystals, are missing. The 4f electrons of Ho are held in the core, so every transition from or to them is missing, and the real crystal can absorb light below these onsets. r²SCAN misplaces the f levels of Gd, so the transitions from or to them are unreliable.", "Spin–orbit coupling, which is left out, may lower the onsets.", "The onsets rest on HSE06's gap, which is too narrow in such halides, and leave out excitons, which lower a real edge and so take back part of that error. In our tests on five, that gap lay from 1.5 eV under the measured edge of absorption to 0.3 above it.", "Coordinates of k are in the reciprocal axes of the conventional cell.", "The remaining notes are on the crystal's structure and ground state.", "Ho is calculated as trivalent, with its 4f electrons held in the core, so their moment and levels are left out. Its PAW file is pslibrary's, regenerated with an added f projector that was set by agreement with VASP.", "The gap in r²SCAN is usually too narrow, but the 4f levels that are left out, above all Pr's and Tb's, can really lie inside a wide gap, and make the real one narrower still.", "r²SCAN can choose the wrong magnetic order, or give one to a crystal that really has none."], "caution": "The crystal's structure or ground state is in some doubt; see the notes after the results.", "values": {"refractive_index_at_long_wavelengths": 1.46, "electronic_permittivity": 2.14, "refractive_index_at_589_nm": 1.47, "refractive_index_at_589_nm_by_polarisation": {"across c": 1.46, "along c": 1.47}, "birefringence_at_long_wavelengths": 0.012, "birefringence_at_589_nm": 0.012, "abbe_number": 130, "onset_of_direct_absorption_at_1_per_μm_eV": 10.15, "onset_above_band_gap_eV": 0.05, "onset_of_direct_absorption_at_10_per_μm_eV": 11.7, "direct_absorption_at_589_nm_per_μm": 0, "efficiency_of_an_ideal_solar_cell_0.5_μm_thick_by_direct_absorption_percent": 0.0}, "structure": {"cell": {"a": 5.171, "c": 10.79}, "sites": [["Li", "2a", 0, 0, 0], ["Li", "2c", 0, 0.5, 0.25], ["Gd", "2b", 0, 0, 0.5], ["Ho", "2d", 0, 0.5, 0.75], ["F", "8g", 0.1576, 0.2803, 0.9173], ["F", "8g", 0.1672, 0.7802, 0.3286]], "relaxed_in": "r²SCAN", "starting_structure": "a calculated one from the Alexandria database"}, "ground_state": {"method": "r²SCAN", "program": "our DFT code", "energy_above_hull_meV_per_atom": 2, "magnetic_order_without_the_4f_moments_of_Ho": "ferromagnetic", "kind_of_order_is_decided_in_this_method": false}, "notes_on_the_results": {"notes": ["Every transition is moved up by 3.19 eV, which makes the least direct gap 10.13 eV, as in HSE06. The band gap in HSE06 is 10.10 eV, and without phonons nothing is absorbed between the two.", "The transition across r²SCAN's least direct gap, at the zone-boundary point k = (0, 0, 1), is forbidden or nearly so: its Kane energy 2|p|²/m is under 0.01 eV. The first transition at that point whose mean Kane energy is 1 eV or more lies 2.46 eV higher.", "The polarisations' onsets lie close together: their spread, from where one reaches 1 per μm to where all do, is 0.01 eV.", "Up to 17 eV, the mean ε₂, smoothed by 0.1 eV, has peaks of 0.24 at 10.4 eV, 0.63 at 11.9 eV and 3.6 at 15.7 eV.", "The remaining notes are on the crystal's structure and ground state.", "The magnetic order is undecided, since the lowest states are too close to rank with confidence."]}, "run_times": {"this_property": ["Our DFT code, HSE06 single point with band energies (12 atoms, 32 k-points, bands at 4 k-points, spin-polarised): 44 s on 16 vCPUs (AMD EPYC).", "Our DFT code, r²SCAN single point with independent-particle optics (12 atoms, 256 k-points, 104 bands, k·p interpolation between the k-points, spin-polarised): 2.3 min on 4 vCPUs (Intel Xeon).", "Our DFT code, r²SCAN single point with independent-particle optics (12 atoms, 256 k-points, 1 k-point for the optics, 43 empty bands, spin-polarised): 2.6 min on 4 vCPUs (Intel Xeon).", "Together these used 32 vCPU-minutes."]}}